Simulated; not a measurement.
{"formula": "Pd3CrSe4", "space_group": "P-43m", "property": "a calculation that gave no result", "of": {"calculation": "magnetocrystalline anisotropy", "settings": {"functional": "r2SCAN", "self-consistent": false}}, "method": {"name": "magnetocrystalline anisotropy, for the crystal as relaxed in r²SCAN", "program": "dft"}, "notes": ["The remaining notes are on the crystal's structure and ground state.", "Without a U, r²SCAN can turn an insulating sulfide or selenide with moments into a metal, as r²SCAN did GaV₄S₈ in our tests, though most such metals had no gap in HSE06 either."], "caution": "The crystal's structure or ground state is in some doubt; see the notes after the results.", "structure": {"cell": {"a": 5.796}, "sites": [["Pd", "3c", 0, 0.5, 0.5], ["Cr", "1b", 0.5, 0.5, 0.5], ["Se", "4e", 0.2683, 0.2683, 0.2683]], "relaxed_in": "r²SCAN", "starting_structure": "a calculated one from the Alexandria database"}, "ground_state": {"method": "r²SCAN", "program": "dft", "energy_above_hull_meV_per_atom": 207, "magnetic_order": "antiferromagnetic", "kind_of_order_is_decided_in_this_method": false}, "notes_on_the_results": {"notes": ["It gave no orbital moments. Spin–orbit coupling is added to the collinear state by second variation. In r²SCAN the spin moments within atomic spheres are Cr ±0.45, Se ±0.04 μB. The crystal and its order are cubic, so to second order in the coupling no direction is favoured. The fourth-order constant that is left isn't calculated. In a metal it is usually some hundredths of a MJ/m³, but can be much more where an atom has a large orbital moment. Orbital moments within atomic spheres are all under 0.002 μB. The finest k-mesh has 125 points, with 211 empty bands and a smearing of 0.1 eV.", "The remaining notes are on the crystal's structure and ground state.", "The magnetic order is undecided, since the lowest states are too close to rank with confidence. Only some starts reach its moments, and DFT often gives such a metal moments that the real one lacks, so this one's may not be real."]}, "run_times": {"this_calculation": ["r²SCAN single point with force-theorem magnetic anisotropy (16 atoms, 5×5×5 k-mesh, spin-polarised): 82 s on 16 vCPUs (AMD EPYC)."]}}